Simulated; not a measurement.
{"formula": "Pa4AmO10", "space_group": "R-3m", "property": "magnetic ground state among collinear orders", "method": {"name": "r²SCAN", "program": "dft", "known_error": "On compounds of Ce, Yb and the actinides in our tests, it told rightly whether a magnet has a net moment or is an antiferromagnet in 29 of 41, and gave moments to 30 of 43 that have no magnetic order."}, "notes": ["The moments are spins alone, and a site's is that within a sphere whose radius is about 0.4 of its atom's shortest bond.", "A label such as Pa1 counts that element's sites, in the structure's order.", "The values with spin–orbit coupling rest on a further run, with no atom moved and the spins started along c. All the others leave it out.", "The polarisation is averaged over about 0.1 eV.", "Nearly all the compounds of Am from which the hull is built are copies of like elements' compounds, so a missing competing phase is likelier than usual.", "Few compounds of Pa have been made, so a missing competing phase is likelier than usual.", "A partly filled 5f shell has several states in r²SCAN, and a calculation can end in one that is up to 0.1 eV per atom above the lowest, with another gap and another ranking of the magnetic orders. In our tests against measurement, r²SCAN bound trivalent americium too weakly, by about 0.8 eV for each Am atom, and tetravalent by 0.4. So it can make americium divalent where it really isn't.", "r²SCAN can give a metal moments that are too large, or that the real one lacks, and can choose the wrong order."], "caution": "Some of these results are doubtful; see the notes after them.", "values": {"magnetic_order": "ferrimagnetic", "kind_of_order_is_decided_in_this_method": false, "net_moment_μB_per_formula_unit": 5.21, "magnetisation_T": 0.3, "site_moments_μB": {"Pa1": -0.52, "Pa2": 0.19, "Am": 5.66, "O4": -0.04}, "spin_polarisation_at_fermi_level_percent": 34, "with_spin_orbit": {"sizes_of_spin_moments_μB": {"Pa": {"from": 0.07, "to": 0.3}, "Am": 5.43}, "net_spin_moment_μB_per_formula_unit": 5.28}, "without_it_on_the_same_k_points": {"sizes_of_spin_moments_μB": {"Pa": {"from": 0.18, "to": 0.53}, "Am": 5.66}, "net_spin_moment_μB_per_formula_unit": 5.17}, "list_of_orders": [{"order": "parallel spins (0.4 to 0.7 μB on Pa)", "energy_meV_per_magnetic_atom": 0}, {"order": "spins opposed in none of the Am–Pa2 pairs at 3.83 Å, 1/6 of the Pa1–Pa1 pairs at 3.88 Å and none of the Pa1–Pa2 pairs at 3.88 Å (0.3 to 0.7 μB on Pa)", "energy_meV_per_magnetic_atom": 1.8}, {"order": "the ground state's order (spins opposed in none of the Am–Pa2 pairs at 3.83 Å, none of the Pa1–Pa1 pairs at 3.88 Å and all of the Pa1–Pa2 pairs at 3.88 Å)", "energy_meV_per_magnetic_atom": 2.0}]}, "structure": {"cell": {"a": 3.876, "c": 47.001}, "sites": [["Pa", "6c", 0, 0, 0.2002], ["Pa", "6c", 0, 0, 0.3996], ["Am", "3a", 0, 0, 0], ["O", "6c", 0, 0, 0.0535], ["O", "6c", 0, 0, 0.1503], ["O", "6c", 0, 0, 0.2496], ["O", "6c", 0, 0, 0.354], ["O", "6c", 0, 0, 0.4507]], "relaxed_in": "r²SCAN", "starting_structure": "a guess, made by putting other elements into another crystal's structure, with its cell estimated from like compounds, by learned potentials and a fit to DFT's volumes"}, "ground_state": {"method": "r²SCAN", "program": "dft", "energy_above_hull_meV_per_atom": 21}, "notes_on_the_results": {"notes": ["By their coarse meshes of k-points, the list's energies can be several meV off.", "The crystal lies 21 meV per atom above another structure of this formula, one built by analogy in space group I4/m.", "The moments on protactinium and americium are the spins alone, without the orbital moment, which opposes the spin and is usually as large or larger. The real moments on protactinium and americium, and their order, may be quite different, or they may vanish.", "The magnetic order is undecided, since the lowest states are too close to rank with confidence. One of them has a net moment of 9.0 μB per formula unit, and the values are for another. Spins are parallel out to 3.83 Å, and opposed in all of the Pa1–Pa2 pairs at 3.86 Å and in none of the Pa1–Pa1 pairs at 3.87 Å.", "This is the lowest state found from 16 collinear starts. The list's distances and energies, per Pa or Am atom, are from rougher runs with fewer k-points, on the structure relaxed from parallel spins. With the two compared states relaxed and with the full k-points, this state lies 0.7 meV per Pa or Am atom below parallel spins. The list leaves out further states, from +2.4 up.", "It isn't a half-metal: the majority spin has a gap of 0.28 eV, but the Fermi level lies 0.28 eV above it. r²SCAN puts the filled 5f levels of protactinium and americium too high and the empty ones too low, which can close a gap, and then makes its magnetic order and spin polarisation unreliable. Such salts are usually insulators, so the real crystal may well have a gap.", "Spin–orbit coupling takes the ground state's density of states at the Fermi level from 0.50 to 0.78 per eV per atom. So large a change may come from a sharp peak, and is then unreliable."]}}